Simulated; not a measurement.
{"formula": "InN", "crystal": "InN", "space_group": "P6_3mc", "property": "how much a point defect lowers the lattice thermal conductivity", "of": {"defect": "Si on In's site", "site": "2b (0.3333, 0.6667, -0.0022)", "charge": 1, "unpaired_electrons": 0, "guest's_distance_from_that_site_in_r²SCAN_Å": 0.02, "masses_amu": {"Si": 28.1, "In": 114.8}, "1e20_per_cm3_as_percent_of_the_atoms": 0.16}, "series": ["Defects on In's site in InN, at a charge of +1, as scatterers of heat", "Si on In's site in InN, at each charge, as a scatterer of heat", "Si on In's site in different crystals, at a charge of +1, as a scatterer of heat"], "method": {"programs": "VASP 6.6.1 for the forces, phono3py 4.13 for three-phonon scattering and the Boltzmann equation, FourPhonon 1.3 for four-phonon scattering, and our own scripts for the sum over the three lowest branches, isotope scattering (by Tamura's formula), relaxations, force constants and T-matrix", "steps": ["The defect's spin and starting structure were taken from a separate search of ours in VASP, among several structures. By that search's energies in r²SCAN, set against HSE06's band edges, this is its stable charge for Fermi levels from 0 to 0.67 eV above the valence-band top, in a gap of 0.68 eV.", "It was relaxed in r²SCAN in supercells of 72 and 192 sites, and from r²SCAN's structure in HSE06 and in PBEsol in 72, each at that method's own lattice constants, in a uniform background charge. Since one k-point can distort a defect in the small supercell, r²SCAN relaxed it there with 3 symmetric ones, and the force that one alone then leaves was taken out of the other two methods' relaxations. Its distances and stretching constants are given for the large supercell in r²SCAN, and for the small one in the other two.", "In each of those, force constants were calculated for the guest and its first neighbours, and for any far-moved or spin-bearing atoms and their neighbours, by moves of ±0.02 Å, with symmetry used for equivalent atoms. In r²SCAN's small supercell that was done for the nearest 18 atoms, out to about the second neighbours, and every method takes the outer ones' part from there. HSE06 and PBEsol take the change from the small supercell to the large one from r²SCAN. Further out, to about 10 Å, the change in the force constants comes from the defect's strain and the pure crystal's third-order constants.", "Each phonon's rate of scattering is the T-matrix's, which holds to all orders for one defect in an endless crystal (after Mingo and others, 2010). It's averaged over the defect's orientations, multiplied by the concentration, and added to the phonon's other rates. A rate that is given for a frequency is a weighted mean over the phonons within about 12% of it, each scaled to it as the fourth power (or within about 20% and as the square, for the pure crystal's). So near a sharp resonance it can be far from the rate at that very frequency. Mass and bonds interfere, so their separate parts don't add up to the whole. A resonance here is a frequency at which one scattering channel's phase shift rises through an odd multiple of π/2, where that channel scatters as strongly as it can. It may be sharp or very broad, and is counted only if the shift goes on by at least 0.1π before it falls back. The shifts are found with the crystal's spectrum smoothed over about 0.2% of its highest frequency, so a resonance that needs a sharper feature of that spectrum, such as a flat band's edge, isn't counted. In 200 tests on coarser grids of frequencies and wavevectors, 96% gave the same result within 3%. In the others the lowest resonance moved by up to 60%, or was found on only one grid.", "The pure crystal was relaxed in each method, at 0 K and with no thermal expansion. HSE06's was relaxed in r²SCAN with the hybrid's change in the forces and stress added, as found in a supercell of 72 atoms.", "Its harmonic force constants come from moving each atom by ±0.02 Å, in r²SCAN in a supercell of 192 atoms. HSE06's and PBEsol's are those, plus the method's own difference from r²SCAN in 72 atoms. Each supercell has one k-point, away from Γ, and a cutoff of 420 eV. The dipoles' long-range part has VASP's Born charges in PBEsol, and the electronic permittivity in HSE06 from our DFT code. It's multiplied by 1.08 in HSE06 and 0.89 in PBEsol, as fitted to their distant force constants.", "Its third- and fourth-order constants were fitted to the forces in small, randomly shaken supercells, in r²SCAN and in PBEsol. HSE06 has no fit of its own. It takes r²SCAN's, with the third order multiplied by 1.02, the ratio of the two methods' cubic forces in one shaken supercell.", "The conductivity is the lattice's alone, with three-phonon, four-phonon and natural isotope scattering, and is a mean over directions unless one is named. Relaxation times were summed over a mesh of 10,625 wavevectors, except in the three lowest branches, which our own script summed over 6,000 distinct ones that crowd towards Γ. There the three- and four-phonon rates are interpolated, with the three-phonon ones near Γ calculated on meshes two and four times as fine. For longer waves than were calculated, both are taken to fall as the square of the frequency. What the full solution of the Boltzmann equation adds to the relaxation times' result was taken from a mesh of 2,025 wavevectors, and the tunnelling between branches was added."], "known_error": "This method missed our pass mark against measurements at 300 K. For 11 impurities that give few free carriers, r²SCAN's added thermal resistivity is typically off by a factor of 1.6, either way, where the mark was 1.5. The worst three are off by 2.5 to 3, and the conductivity itself typically by 22%. Of 21 pairs of their samples that differ clearly, 15 are in the right order. A twelfth impurity gave no result. It's much worse for dopants that give free carriers. For five in Si, 3C-SiC and GaN, the measured added resistivity is typically four times r²SCAN's, and can be far more, probably because the carriers' own scattering is left out. So these values aren't those of a crystal with that many free carriers. The change in the force constants is cut off beyond the nearest atoms, in every method alike. Against r²SCAN's own forces for a frozen sound wave, on ten dopants, that put the bonds' part of the scattering off by about 10% in the middle of the acoustic band, and by a typical factor of 1.5 (2.7 at worst) at the lowest frequencies tested, either way. Against published calculations of 12 defects, r²SCAN's added resistivity is within 40% for nine. For three shallow dopants it's about two to four times smaller than theirs, which we haven't explained."}, "results": {"r²SCAN": {"mean_conductivity_at_300_K_without_free_carriers_W_per_m_K": {"pure": 114, "1e17 per cm³": 114, "1e18 per cm³": 111, "1e19 per cm³": 96.2, "1e20 per cm³": 56.5, "1e21 per cm³": 20.2}, "defects_per_cm3_that_lower_it_by": {"a tenth": 5.6e+18, "half": 9.8e+19}, "with_1e20_defects_per_cm3": {"fall_at_300_K_percent": 50, "added_thermal_resistivity_at_300_K_m_K_per_kW": 8.9, "conductivity_at_300_K_with_part_of_the_scattering_W_per_m_K": {"the change of mass alone": 67.9, "the change of the bonds alone": 67.1}, "other_conductivities_W_per_m_K": {"across c, at 300 K": {"pure": 111, "with_defects": 55.1}, "along c, at 300 K": {"pure": 120, "with_defects": 59.4}, "at 200 K": {"pure": 196, "with_defects": 80.0}, "at 400 K": {"pure": 78.2, "with_defects": 44.1}, "at 600 K": {"pure": 46.4, "with_defects": 30.7}, "with boundaries that limit free paths to 20 nm, at 300 K": {"pure": 12.7, "with_defects": 9.44}, "with boundaries that limit free paths to 100 nm, at 300 K": {"pure": 35.3, "with_defects": 20.0}, "with boundaries that limit free paths to 1000 nm, at 300 K": {"pure": 80.0, "with_defects": 37.5}}, "below_which_half_of_the_heat_is_carried_by_relaxation_times_at_300_K": {"frequency_THz": {"pure": 2.7}, "free_path_nm": {"pure": 260}}, "mean_scattering_rates_of_phonons_at_300_K_per_ns": {"0.5 THz": {"by_the_defects": 0.024, "by_their_mass_alone": 0.011, "by_their_bonds_alone": 0.013, "in_the_pure_crystal": 1.4}, "1 THz": {"by_the_defects": 0.38, "by_their_mass_alone": 0.17, "by_their_bonds_alone": 0.2, "in_the_pure_crystal": 3.0}, "1.5 THz": {"by_the_defects": 1.9, "by_their_mass_alone": 0.79, "by_their_bonds_alone": 1.1, "in_the_pure_crystal": 5.3}, "2 THz": {"by_the_defects": 6.3, "by_their_mass_alone": 2.3, "by_their_bonds_alone": 4.4, "in_the_pure_crystal": 11}, "3 THz": {"by_the_defects": 39, "by_their_mass_alone": 19, "by_their_bonds_alone": 35, "in_the_pure_crystal": 38}, "4 THz": {"by_the_defects": 62, "by_their_mass_alone": 48, "by_their_bonds_alone": 55, "in_the_pure_crystal": 25}}}, "lowest_resonance": {"frequency_THz": 4.7}, "the_guest's_neighbours": [{"to": "4 N", "distance_Å": 1.81, "stretching_constant_eV_per_Å2": 8.9}], "In's_neighbours_in_the_pure_crystal": [{"to": "3 N", "distance_Å": 2.16, "stretching_constant_eV_per_Å2": 7.0}, {"to": "1 N", "distance_Å": 2.17, "stretching_constant_eV_per_Å2": 6.5}], "principal_stiffnesses_against_moving_that_atom_alone_eV_per_Å2": {"Si": [23.9, 23.9, 24.1], "In in the pure crystal": [13.9, 14.7, 14.7]}}, "HSE06": {"mean_conductivity_at_300_K_without_free_carriers_W_per_m_K": {"pure": 128, "1e17 per cm³": 127, "1e18 per cm³": 125, "1e19 per cm³": 107, "1e20 per cm³": 63.0, "1e21 per cm³": 23.2}, "defects_per_cm3_that_lower_it_by": {"a tenth": 5e+18, "half": 9.6e+19}, "with_1e20_defects_per_cm3": {"fall_at_300_K_percent": 51, "added_thermal_resistivity_at_300_K_m_K_per_kW": 8.1, "conductivity_at_300_K_with_part_of_the_scattering_W_per_m_K": {"the change of mass alone": 74.8, "the change of the bonds alone": 75.5}, "other_conductivities_W_per_m_K": {"across c, at 300 K": {"pure": 126, "with_defects": 61.8}, "along c, at 300 K": {"pure": 132, "with_defects": 65.2}, "at 200 K": {"pure": 221, "with_defects": 90.1}, "at 400 K": {"pure": 87.6, "with_defects": 48.9}, "at 600 K": {"pure": 52.0, "with_defects": 34.1}, "with boundaries that limit free paths to 20 nm, at 300 K": {"pure": 13.3, "with_defects": 9.86}, "with boundaries that limit free paths to 100 nm, at 300 K": {"pure": 37.6, "with_defects": 21.0}, "with boundaries that limit free paths to 1000 nm, at 300 K": {"pure": 87.7, "with_defects": 40.2}}, "below_which_half_of_the_heat_is_carried_by_relaxation_times_at_300_K": {"frequency_THz": {"pure": 2.8}, "free_path_nm": {"pure": 280}}, "mean_scattering_rates_of_phonons_at_300_K_per_ns": {"0.5 THz": {"by_the_defects": 0.02, "by_their_mass_alone": 0.01, "by_their_bonds_alone": 0.0094, "in_the_pure_crystal": 1.1}, "1 THz": {"by_the_defects": 0.31, "by_their_mass_alone": 0.15, "by_their_bonds_alone": 0.15, "in_the_pure_crystal": 2.6}, "1.5 THz": {"by_the_defects": 1.6, "by_their_mass_alone": 0.71, "by_their_bonds_alone": 0.85, "in_the_pure_crystal": 4.8}, "2 THz": {"by_the_defects": 5.0, "by_their_mass_alone": 2.1, "by_their_bonds_alone": 3.3, "in_the_pure_crystal": 9.6}, "3 THz": {"by_the_defects": 35, "by_their_mass_alone": 16, "by_their_bonds_alone": 31, "in_the_pure_crystal": 38}, "4 THz": {"by_the_defects": 59, "by_their_mass_alone": 43, "by_their_bonds_alone": 52, "in_the_pure_crystal": 25}}}, "lowest_resonance": {"frequency_THz": 4.9}, "the_guest's_neighbours": [{"to": "1 N", "distance_Å": 1.81, "stretching_constant_eV_per_Å2": 9.1}, {"to": "3 N", "distance_Å": 1.82, "stretching_constant_eV_per_Å2": 8.0}], "In's_neighbours_in_the_pure_crystal": [{"to": "4 N", "distance_Å": 2.16, "stretching_constant_eV_per_Å2": 6.9}], "principal_stiffnesses_against_moving_that_atom_alone_eV_per_Å2": {"Si": [24.4, 24.4, 24.5], "In in the pure crystal": [14.2, 15.1, 15.1]}}, "PBEsol": {"mean_conductivity_at_300_K_without_free_carriers_W_per_m_K": {"pure": 109, "1e17 per cm³": 108, "1e18 per cm³": 106, "1e19 per cm³": 92.6, "1e20 per cm³": 55.3, "1e21 per cm³": 19.8}, "defects_per_cm3_that_lower_it_by": {"a tenth": 5.9e+18, "half": 1e+20}, "with_1e20_defects_per_cm3": {"fall_at_300_K_percent": 49, "added_thermal_resistivity_at_300_K_m_K_per_kW": 8.9, "conductivity_at_300_K_with_part_of_the_scattering_W_per_m_K": {"the change of mass alone": 65.8, "the change of the bonds alone": 65.6}, "other_conductivities_W_per_m_K": {"across c, at 300 K": {"pure": 106, "with_defects": 53.8}, "along c, at 300 K": {"pure": 115, "with_defects": 58.1}, "at 200 K": {"pure": 188, "with_defects": 78.8}, "at 400 K": {"pure": 74.4, "with_defects": 42.8}, "at 600 K": {"pure": 43.9, "with_defects": 29.6}, "with boundaries that limit free paths to 20 nm, at 300 K": {"pure": 12.3, "with_defects": 9.21}, "with boundaries that limit free paths to 100 nm, at 300 K": {"pure": 33.9, "with_defects": 19.6}, "with boundaries that limit free paths to 1000 nm, at 300 K": {"pure": 76.4, "with_defects": 36.8}}, "below_which_half_of_the_heat_is_carried_by_relaxation_times_at_300_K": {"frequency_THz": {"pure": 2.6}, "free_path_nm": {"pure": 280}}, "mean_scattering_rates_of_phonons_at_300_K_per_ns": {"0.5 THz": {"by_the_defects": 0.025, "by_their_mass_alone": 0.012, "by_their_bonds_alone": 0.013, "in_the_pure_crystal": 1.4}, "1 THz": {"by_the_defects": 0.39, "by_their_mass_alone": 0.18, "by_their_bonds_alone": 0.2, "in_the_pure_crystal": 3.1}, "1.5 THz": {"by_the_defects": 2.0, "by_their_mass_alone": 0.84, "by_their_bonds_alone": 1.2, "in_the_pure_crystal": 5.5}, "2 THz": {"by_the_defects": 6.6, "by_their_mass_alone": 2.5, "by_their_bonds_alone": 4.6, "in_the_pure_crystal": 11}, "3 THz": {"by_the_defects": 39, "by_their_mass_alone": 20, "by_their_bonds_alone": 34, "in_the_pure_crystal": 37}, "4 THz": {"by_the_defects": 62, "by_their_mass_alone": 50, "by_their_bonds_alone": 53, "in_the_pure_crystal": 23}}}, "lowest_resonance": {"frequency_THz": 4.6}, "the_guest's_neighbours": [{"to": "1 N", "distance_Å": 1.81, "stretching_constant_eV_per_Å2": 9.2}, {"to": "3 N", "distance_Å": 1.82, "stretching_constant_eV_per_Å2": 8.2}], "In's_neighbours_in_the_pure_crystal": [{"to": "4 N", "distance_Å": 2.16, "stretching_constant_eV_per_Å2": 6.8}], "principal_stiffnesses_against_moving_that_atom_alone_eV_per_Å2": {"Si": [23.2, 23.2, 23.2], "In in the pure crystal": [13.5, 14.2, 14.2]}}}, "agreement": "At 300 K, 1e20 of these defects per cm³ lower the mean conductivity by 50% in r²SCAN, 51% in HSE06 and 49% in PBEsol. So the methods agree closely on the added resistivity, whose largest value is 1.10 times the smallest. Beside that of the In that it replaces, the guest's mean stiffness is 66% higher in r²SCAN, 65% higher in HSE06 and 66% higher in PBEsol. In every method the changes of mass and of the bonds scatter about equally. The lowest resonance is at 4.7 THz in r²SCAN, 4.9 THz in HSE06 and 4.6 THz in PBEsol.", "structure": {"host": {"cell_in_Å": {"r²SCAN": {"a": 3.552, "c": 5.729}, "HSE06": {"a": 3.541, "c": 5.712}, "PBEsol": {"a": 3.538, "c": 5.716}}, "sites_in_r²SCAN": [["In", "2b", 0.3333, 0.6667, -0.0022], ["N", "2b", 0.3333, 0.6667, 0.3772]], "starting_structure": "a measured one from the Crystallography Open Database"}, "the_guest's_place_in_r²SCAN_as_fractions_of_the_cell": [0.333, 0.667, 0.0], "nearby_atoms_in_r²SCAN_in_Å_from_the_guest_with_x_along_a_and_y_in_the_plane_of_a_and_b": [["Si", 0.0, 0.0, 0.0], ["N", 0.0, 0.0, 1.81], ["N", 1.48, -0.85, -0.59], ["N", 0.0, 1.71, -0.59], ["N", -1.48, -0.86, -0.59], ["In", 1.75, -1.01, 2.78], ["In", 0.0, 2.02, 2.78], ["In", -1.75, -1.01, 2.78], ["In", 0.0, 1.99, -2.83], ["In", 1.73, -1.0, -2.83], ["In", -1.73, -1.0, -2.83], ["In", -1.76, 3.01, -0.01], ["In", 1.73, -3.03, -0.01], ["In", 3.49, 0.02, -0.01], ["In", 1.76, 3.01, -0.01], ["In", -3.49, 0.02, -0.01], ["In", -1.73, -3.03, -0.01], ["N", 0.0, 0.0, -3.61]]}, "notes": {"on all the methods": ["These values are for this defect alone, spread at random, with no clusters or precipitates. The higher concentrations may be far more than the crystal can dissolve.", "A charged defect comes with free carriers or with other defects that balance its charge, and their own scattering is left out, as is any heat that carriers conduct. For a shallow dopant, the free carriers can scatter more than the dopant does.", "The charge's pull on the ions is included only within the supercell. In 16 tests in r²SCAN, carrying it on to 11 Å by Coulomb's law typically raised the added resistivity by about 10% (from −4 to +21%), so it's probably a little low here, unless other charges screen that pull. The rates at the lowest frequencies typically rose by half, and at most nearly threefold, while some others fell. In 56 more tests it moved the lowest resonance by over 10% in about a tenth, and at most by a factor of two.", "Spin–orbit coupling is left out.", "In r²SCAN, the added resistivity at 1e20 per cm³ changes by 1.9% without the finest mesh of wavevectors, by relaxation times, and by 1.3% if the second neighbours' own force constants come from the strain alone.", "The pure crystal's band gap closes, or nearly so, at Γ in PBEsol. The supercells' k-points avoid Γ, and have a gap.", "The pure crystal's own force constants and scattering rates were calculated once beforehand, in 780 core-hours, which the runs below leave out.", "VASP prints its BRMIX warning once in a charged cell's first, rough run, since that starts from neutral atoms' density. That one is harmless."]}, "run_times": ["r²SCAN relaxation in VASP, 2 runs (72 to 192 atoms): 1,489 to 2,584 s each on 32 vCPUs (AMD EPYC).", "r²SCAN relaxation in VASP (72 atoms): 227 s on 16 vCPUs (Intel Xeon).", "r²SCAN force constants in VASP, 3 runs (72 atoms): 649 to 7,271 s each on 16 vCPUs (AMD EPYC, Intel Xeon).", "the change in the force constants, and the supercell's stability, 4 runs: 1 to 2 s each on 4 vCPUs (AMD EPYC).", "r²SCAN force constants in VASP, 6 runs (192 atoms): 3,755 to 5,678 s each on 32 vCPUs (AMD EPYC, Intel Xeon).", "the T-matrix, and the Boltzmann equation in phono3py, 3 runs: 176 to 226 s each on 16 vCPUs (Intel Xeon).", "the scattering's phase shifts, for any resonances, 3 runs: 54 to 64 s each on 16 vCPUs (AMD EPYC, Intel Xeon).", "HSE06 relaxation in VASP (72 atoms): 747 s on 32 vCPUs (AMD EPYC).", "HSE06 force constants in VASP, 4 runs (72 atoms): 1,915 to 2,296 s each on 32 vCPUs (AMD EPYC, Intel Xeon).", "PBEsol relaxation in VASP (72 atoms): 129 s on 16 vCPUs (AMD EPYC).", "PBEsol force constants in VASP (72 atoms): 972 s on 16 vCPUs (Intel Xeon)."]}